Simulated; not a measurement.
{"material": "amorphous Hf₀.₅La₀.₅O₁.₂₇N₀.₃₂ on InSb", "family": "amorphous insulators on silicon, germanium and other cubic channels", "design": {"channel": "InSb", "host": "La", "guest": "Hf", "share": 0.5, "nitrogen": 0.2}, "what": "one periodic stack of amorphous Hf₀.₅La₀.₅O₁.₂₇N₀.₃₂ and InSb(001), with two interfaces", "formula": "Hf33In48La33N23O93Sb40", "method": "A stack is periodic, with two abrupt interfaces on InSb(001), and has no native oxide, interlayer, hydrogen or fixed charge. Both of the channel's faces end in In. The insulator has just enough extra anions to take the electrons of the faces' cut bonds. The insulator was melted and quenched between the faces by the learned potential PET-MAD, with every mass set to 25 u, under restraints that keep the channel whole, its back bonds free of anions, the anions apart and the film unpolarised. Then r²SCAN relaxed it for up to about eight steps at one k-point, with the channel's inner planes held, and lined up the two sides by the potentials at their atoms. The insulator's edges are medians over 6 cells of the glass alone, which PET-MAD quenched and r²SCAN relaxed. They are from PBE0 with 1/ε∞ of exact exchange, in one snapshot of PET-MAD's zero-point and 300 K vibrations. The channel's edges are HSE06's at r²SCAN's lattice, with the valence edge raised as spin–orbit coupling raises r²SCAN's. The code is our DFT code, but for the channel's lattice and spin–orbit shift and the glass's ε∞, which are VASP's.", "check_against_measurements": {"summary": "This method failed its check, against internal photoemission from one group on 12 channels and photoemission from seven groups on silicon. Between channels, a change in the insulator's conduction edge over the channel's valence edge was 0.68 eV off (root mean square), where 0.5 was allowed and predicting no change gives 0.70. A change of insulator was 0.69 eV off for electrons, against 0.64, and 0.87 for holes, against 0.92. Without silica, both were about twice as far off as predicting no change. Against internal photoemission, the conduction edges of insulators other than silica lay 0.5 eV too low on silicon, on average, and 0.5 eV too high on germanium. Barriers for holes were 0.7 eV too high on average, and Al₂O₃'s and HfO₂'s on silicon 0.9 to 2.3 eV too high. Nine of the alloy channels weren't compared, SiGe among them. The channel's gap, which the barrier for electrons subtracts, is unchecked, as are the density, the permittivity and the bonds.", "properties": {}}, "caveats": ["The potential feels no long-range field, and it sets where the ions near the interface end up, and so the interface's dipole. Melting eight pairs again in r²SCAN moved their mean barriers by up to 0.7 eV, and the standard errors leave that out.", "A stack has a gap if r²SCAN gives it over 0.3 eV at its one k-point. The others are averaged in, and the mean is unsound if they are the majority.", "By our own rule, a cell is partly crystallised if its cations' strongest Bragg peak is over half a perfect crystal's. Glassy ones have 0.15 to 0.4 of it, and some lie between.", "The hybrid's gaps of these glasses can miss those of real films by about 2 eV either way. Silica's is 9.9 eV against a measured 8.9 (Afanas'ev and Stesmans, 2000)."], "caution": "Some of these results are doubtful; see the notes after them.", "this_stack": {"electron_barrier_ev": 2.934, "hole_barrier_ev": 1.471, "r2scan_gap_at_one_k_point_ev": 1.046}, "mean_of_all_stacks": {"electron_barrier_ev": 2.874, "hole_barrier_ev": 1.534, "percent_with_a_gap": 90.0}, "partly_crystallised": false, "strongest_bragg_peak_of_the_cations": 0.203, "mean_atom_of_the_channel_faces": {"bonds_to_insulator_anions": 1.875, "bonds_to_insulator_cations": 0.25, "bonds_along_the_face": 0.125, "share_with_under_four_bonds": 0.125}, "largest_force_left_ev_angstrom": 1.788, "quench_ps": 14.1, "structure_from_learned_potential": {"lattice_angstrom": [[13.113, 0.0, 0.0], [0.0, 13.113, 0.0], [0.0, 0.0, 35.426]], "sites_fractional": [["In", 0.9886, 0.9558, 0.459], ["In", 0.2781, 0.2516, 0.4567], ["In", 0.0131, 0.5123, 0.4366], ["In", 0.3223, 0.7914, 0.4676], ["In", 0.46, 0.959, 0.4643], ["In", 0.7297, 0.2252, 0.4586], ["In", 0.4252, 0.4775, 0.4668], ["In", 0.7686, 0.7903, 0.4626], ["Sb", 0.1397, 0.3621, 0.4108], ["Sb", 0.3881, 0.1156, 0.4128], ["Sb", 0.1453, 0.8624, 0.4191], ["Sb", 0.3769, 0.6318, 0.4148], ["Sb", 0.6171, 0.3822, 0.4225], ["Sb", 0.8819, 0.1168, 0.4192], ["Sb", 0.6241, 0.8834, 0.4172], ["Sb", 0.8624, 0.6382, 0.4104], ["In", 0.9954, 0.2435, 0.3692], ["In", 0.2486, 0.999, 0.3703], ["In", 0.0076, 0.7553, 0.3698], ["In", 0.2563, 0.5073, 0.3683], ["In", 0.5084, 0.2561, 0.3709], ["In", 0.7526, 0.0032, 0.3699], ["In", 0.506, 0.7511, 0.3697], ["In", 0.7421, 0.4919, 0.3704], ["Sb", 0.125, 0.125, 0.3239], ["Sb", 0.375, 0.375, 0.3239], ["Sb", 0.125, 0.625, 0.3239], ["Sb", 0.375, 0.875, 0.3239], ["Sb", 0.625, 0.125, 0.3239], ["Sb", 0.875, 0.375, 0.3239], ["Sb", 0.625, 0.625, 0.3239], ["Sb", 0.875, 0.875, 0.3239], ["In", 0.0, 0.0, 0.2776], ["In", 0.25, 0.25, 0.2776], ["In", 0.0, 0.5, 0.2776], ["In", 0.25, 0.75, 0.2776], ["In", 0.5, 0.0, 0.2776], ["In", 0.75, 0.25, 0.2776], ["In", 0.5, 0.5, 0.2776], ["In", 0.75, 0.75, 0.2776], ["Sb", 0.125, 0.375, 0.2313], ["Sb", 0.375, 0.125, 0.2313], ["Sb", 0.125, 0.875, 0.2313], ["Sb", 0.375, 0.625, 0.2313], ["Sb", 0.625, 0.375, 0.2313], ["Sb", 0.875, 0.125, 0.2313], ["Sb", 0.625, 0.875, 0.2313], ["Sb", 0.875, 0.625, 0.2313], ["In", 0.0, 0.25, 0.1851], ["In", 0.25, 0.0, 0.1851], ["In", 0.0, 0.75, 0.1851], ["In", 0.25, 0.5, 0.1851], ["In", 0.5, 0.25, 0.1851], ["In", 0.75, 0.0, 0.1851], ["In", 0.5, 0.75, 0.1851], ["In", 0.75, 0.5, 0.1851], ["Sb", 0.125, 0.125, 0.1388], ["Sb", 0.375, 0.375, 0.1388], ["Sb", 0.125, 0.625, 0.1388], ["Sb", 0.375, 0.875, 0.1388], ["Sb", 0.625, 0.125, 0.1388], ["Sb", 0.875, 0.375, 0.1388], ["Sb", 0.625, 0.625, 0.1388], ["Sb", 0.875, 0.875, 0.1388], ["In", 0.013, 0.992, 0.092], ["In", 0.2555, 0.2416, 0.089], ["In", 0.0073, 0.498, 0.0904], ["In", 0.2351, 0.7629, 0.0924], ["In", 0.4993, 0.9999, 0.0897], ["In", 0.7441, 0.2546, 0.0949], ["In", 0.4952, 0.5045, 0.095], ["In", 0.7454, 0.7548, 0.0927], ["Sb", 0.1407, 0.375, 0.0405], ["Sb", 0.3819, 0.1125, 0.0338], ["Sb", 0.136, 0.8878, 0.0371], ["Sb", 0.3711, 0.635, 0.0516], ["Sb", 0.6073, 0.3685, 0.0497], ["Sb", 0.8755, 0.1247, 0.0534], ["Sb", 0.6214, 0.8702, 0.0425], ["Sb", 0.8847, 0.6427, 0.048], ["In", 0.9635, 0.2745, 0.01], ["In", 0.3142, 0.9505, 0.9815], ["In", 0.9641, 0.8006, 0.9993], ["In", 0.2866, 0.5078, 0.998], ["In", 0.5387, 0.2231, 0.994], ["In", 0.7657, 0.0031, 0.0034], ["In", 0.4753, 0.7502, 0.9974], ["In", 0.7566, 0.4934, 0.0201], ["N", 0.4805, 0.1412, 0.6708], ["O", 0.2107, 0.0004, 0.5637], ["O", 0.6641, 0.1122, 0.9802], ["O", 0.8648, 0.1674, 0.844], ["O", 0.0011, 0.397, 0.6999], ["La", 0.0591, 0.1972, 0.8238], ["O", 0.7184, 0.4921, 0.96], ["N", 0.3941, 0.8311, 0.9542], ["Hf", 0.985, 0.0276, 0.7273], ["O", 0.5988, 0.7708, 0.6715], ["O", 0.0769, 0.6409, 0.5552], ["O", 0.8476, 0.1984, 0.6087], ["O", 0.0952, 0.9773, 0.6901], ["N", 0.2066, 0.4578, 0.6416], ["O", 0.8741, 0.6785, 0.7402], ["O", 0.0646, 0.0684, 0.7738], ["Hf", 0.8515, 0.4192, 0.9405], ["O", 0.0217, 0.2223, 0.5359], ["La", 0.1274, 0.9323, 0.8106], ["O", 0.9444, 0.1016, 0.6754], ["O", 0.772, 0.9952, 0.8012], ["La", 0.8182, 0.2744, 0.7717], ["Hf", 0.2133, 0.1044, 0.9007], ["O", 0.9932, 0.2886, 0.778], ["La", 0.59, 0.8481, 0.8093], ["La", 0.8768, 0.2746, 0.6683], ["O", 0.2408, 0.2638, 0.8187], ["O", 0.15, 0.8367, 0.7477], ["O", 0.8066, 0.8533, 0.6418], ["Hf", 0.0145, 0.7606, 0.7426], ["O", 0.8032, 0.4357, 0.6504], ["N", 0.6904, 0.187, 0.5129], ["La", 0.4765, 0.2162, 0.5251], ["Hf", 0.9244, 0.1927, 0.901], ["O", 0.2347, 0.2459, 0.9194], ["O", 0.4446, 0.9011, 0.8758], ["O", 0.6359, 0.8707, 0.926], ["Hf", 0.065, 0.6279, 0.9242], ["O", 0.7431, 0.2813, 0.7104], ["Hf", 0.9626, 0.4729, 0.8619], ["O", 0.1338, 0.7145, 0.6253], ["Hf", 0.7392, 0.0228, 0.7455], ["O", 0.5823, 0.5495, 0.6452], ["Hf", 0.6613, 0.0525, 0.538], ["O", 0.8005, 0.7122, 0.926], ["La", 0.6571, 0.4501, 0.6973], ["O", 0.4562, 0.7816, 0.7719], ["O", 0.3007, 0.8424, 0.614], ["La", 0.4776, 0.5642, 0.843], ["N", 0.4487, 0.352, 0.6359], ["Hf", 0.2912, 0.5485, 0.7435], ["Hf", 0.1337, 0.5662, 0.6095], ["N", 0.892, 0.8594, 0.4907], ["O", 0.6343, 0.1305, 0.7533], ["N", 0.3292, 0.7566, 0.5233], ["La", 0.2035, 0.8375, 0.6733], ["O", 0.0107, 0.7384, 0.6868], ["N", 0.1327, 0.4295, 0.5644], ["Hf", 0.308, 0.5666, 0.9172], ["O", 0.2201, 0.0681, 0.8446], ["O", 0.9831, 0.5569, 0.6239], ["La", 0.4097, 0.3036, 0.9057], ["O", 0.4107, 0.3226, 0.4783], ["O", 0.6536, 0.2526, 0.643], ["La", 0.7362, 0.6471, 0.8741], ["O", 0.0422, 0.2908, 0.6358], ["Hf", 0.8316, 0.5173, 0.6032], ["N", 0.8444, 0.887, 0.9732], ["O", 0.9908, 0.8208, 0.5618], ["O", 0.106, 0.87, 0.8719], ["O", 0.997, 0.7934, 0.8026], ["La", 0.6556, 0.706, 0.6199], ["O", 0.7429, 0.6701, 0.5012], ["O", 0.7599, 0.7551, 0.8134], ["O", 0.5614, 0.3133, 0.571], ["O", 0.5475, 0.3108, 0.7224], ["O", 0.7862, 0.293, 0.9153], ["La", 0.1172, 0.3697, 0.9348], ["N", 0.41, 0.4961, 0.9561], ["O", 0.6415, 0.538, 0.8257], ["Hf", 0.9373, 0.9535, 0.5468], ["O", 0.6828, 0.3131, 0.8069], ["O", 0.8344, 0.6578, 0.576], ["N", 0.984, 0.4895, 0.9249], ["O", 0.2619, 0.0264, 0.6479], ["O", 0.2539, 0.1756, 0.5061], ["Hf", 0.5657, 0.5303, 0.9506], ["O", 0.2543, 0.7999, 0.8162], ["Hf", 0.6432, 0.5937, 0.5336], ["Hf", 0.5131, 0.215, 0.6215], ["O", 0.2911, 0.9911, 0.774], ["La", 0.194, 0.7959, 0.5671], ["La", 0.4938, 0.6854, 0.7131], ["O", 0.4238, 0.4911, 0.5755], ["O", 0.9648, 0.2787, 0.9496], ["O", 0.1908, 0.666, 0.8917], ["N", 0.1055, 0.4706, 0.8294], ["Hf", 0.6901, 0.1781, 0.9302], ["La", 0.917, 0.5562, 0.6908], ["La", 0.9448, 0.752, 0.6239], ["La", 0.7632, 0.58, 0.7796], ["N", 0.3058, 0.4522, 0.8805], ["N", 0.902, 0.9008, 0.7439], ["O", 0.8769, 0.9264, 0.8561], ["O", 0.6325, 0.9671, 0.8529], ["Hf", 0.5101, 0.7898, 0.9106], ["O", 0.343, 0.8916, 0.7091], ["O", 0.6526, 0.6185, 0.7289], ["La", 0.9754, 0.9288, 0.9116], ["O", 0.2227, 0.2353, 0.679], ["La", 0.8129, 0.0312, 0.6313], ["La", 0.1012, 0.1026, 0.6397], ["N", 0.3052, 0.529, 0.5022], ["N", 0.5815, 0.6849, 0.9555], ["La", 0.3571, 0.9964, 0.5984], ["N", 0.4214, 0.5116, 0.721], ["Hf", 0.0318, 0.3181, 0.5781], ["O", 0.6712, 0.8825, 0.7478], ["Hf", 0.1377, 0.3618, 0.6773], ["Hf", 0.1447, 0.1246, 0.5388], ["Hf", 0.7186, 0.7903, 0.9594], ["O", 0.4914, 0.3611, 0.8465], ["O", 0.3169, 0.5236, 0.7992], ["O", 0.803, 0.64, 0.651], ["N", 0.0528, 0.1061, 0.8948], ["Hf", 0.3175, 0.1224, 0.802], ["O", 0.8928, 0.4826, 0.8112], ["O", 0.8963, 0.3999, 0.5746], ["O", 0.362, 0.1995, 0.7545], ["N", 0.1823, 0.5424, 0.9522], ["O", 0.714, 0.0562, 0.6885], ["La", 0.5277, 0.2547, 0.7889], ["O", 0.8663, 0.3957, 0.9973], ["O", 0.9932, 0.6278, 0.8703], ["O", 0.81, 0.4791, 0.8843], ["O", 0.8625, 0.1169, 0.7443], ["O", 0.387, 0.12, 0.8977], ["O", 0.0489, 0.5615, 0.4883], ["La", 0.7583, 0.7851, 0.7043], ["Hf", 0.6211, 0.1846, 0.6968], ["Hf", 0.5009, 0.0485, 0.8695], ["O", 0.0392, 0.0205, 0.5118], ["Hf", 0.8595, 0.8645, 0.8032], ["N", 0.6892, 0.4902, 0.5743], ["O", 0.204, 0.4289, 0.7267], ["Hf", 0.768, 0.0475, 0.8586], ["O", 0.5228, 0.5518, 0.5047], ["La", 0.2942, 0.3564, 0.5947], ["La", 0.2697, 0.8331, 0.8908], ["N", 0.4588, 0.1016, 0.8197], ["O", 0.3987, 0.6777, 0.8928], ["O", 0.581, 0.5221, 0.8968], ["O", 0.3986, 0.1805, 0.5812], ["O", 0.525, 0.0253, 0.5131], ["O", 0.9776, 0.0117, 0.5963], ["N", 0.8179, 0.08, 0.9129], ["La", 0.7407, 0.2884, 0.5737], ["La", 0.0291, 0.4528, 0.7667], ["O", 0.1667, 0.212, 0.5853], ["O", 0.9933, 0.3214, 0.8735], ["O", 0.2258, 0.9808, 0.9326], ["O", 0.0828, 0.6269, 0.7605], ["O", 0.2983, 0.696, 0.7288], ["O", 0.7865, 0.9796, 0.5567], ["Hf", 0.3119, 0.8302, 0.7613], ["Hf", 0.1634, 0.5377, 0.5262], ["La", 0.3843, 0.3385, 0.6999], ["La", 0.333, 0.0713, 0.7055], ["La", 0.121, 0.6673, 0.8276], ["Hf", 0.5401, 0.4497, 0.6045], ["O", 0.6106, 0.1069, 0.5845], ["O", 0.6326, 0.1456, 0.8788], ["N", 0.5675, 0.2818, 0.9394], ["O", 0.5776, 0.7279, 0.8619], ["O", 0.8149, 0.463, 0.7348], ["Hf", 0.3882, 0.6148, 0.5403], ["O", 0.257, 0.6069, 0.5722], ["La", 0.6663, 0.3752, 0.8657], ["O", 0.5507, 0.6771, 0.5634], ["Hf", 0.2464, 0.4152, 0.8306], ["La", 0.9292, 0.6855, 0.5218], ["O", 0.0291, 0.761, 0.9467]]}, "structure_after_r2scan": {"lattice_angstrom": [[13.113, 0.0, 0.0], [0.0, 13.113, 0.0], [0.0, 0.0, 35.426]], "sites_fractional": [["In", 0.974, 0.9642, 0.462], ["In", 0.2732, 0.2576, 0.4593], ["In", 0.0038, 0.5137, 0.4412], ["In", 0.3103, 0.7827, 0.4612], ["In", 0.4467, 0.9622, 0.4638], ["In", 0.716, 0.2293, 0.4605], ["In", 0.415, 0.4941, 0.4695], ["In", 0.762, 0.7931, 0.4635], ["Sb", 0.1322, 0.3664, 0.4137], ["Sb", 0.379, 0.1201, 0.4137], ["Sb", 0.1316, 0.8676, 0.421], ["Sb", 0.3769, 0.6296, 0.4112], ["Sb", 0.6101, 0.3873, 0.423], ["Sb", 0.872, 0.1222, 0.4205], ["Sb", 0.6174, 0.8882, 0.4185], ["Sb", 0.8579, 0.6409, 0.412], ["In", 0.9938, 0.243, 0.3697], ["In", 0.244, 0.9971, 0.3708], ["In", 0.0052, 0.7535, 0.3702], ["In", 0.2505, 0.502, 0.3679], ["In", 0.5076, 0.2551, 0.3713], ["In", 0.7505, 0.0027, 0.3703], ["In", 0.51, 0.7544, 0.3691], ["In", 0.7411, 0.4911, 0.3708], ["Sb", 0.125, 0.125, 0.3239], ["Sb", 0.375, 0.375, 0.3239], ["Sb", 0.125, 0.625, 0.3239], ["Sb", 0.375, 0.875, 0.3239], ["Sb", 0.625, 0.125, 0.3239], ["Sb", 0.875, 0.375, 0.3239], ["Sb", 0.625, 0.625, 0.3239], ["Sb", 0.875, 0.875, 0.3239], ["In", 0.0, 0.0, 0.2776], ["In", 0.25, 0.25, 0.2776], ["In", 0.0, 0.5, 0.2776], ["In", 0.25, 0.75, 0.2776], ["In", 0.5, 0.0, 0.2776], ["In", 0.75, 0.25, 0.2776], ["In", 0.5, 0.5, 0.2776], ["In", 0.75, 0.75, 0.2776], ["Sb", 0.125, 0.375, 0.2313], ["Sb", 0.375, 0.125, 0.2313], ["Sb", 0.125, 0.875, 0.2313], ["Sb", 0.375, 0.625, 0.2313], ["Sb", 0.625, 0.375, 0.2313], ["Sb", 0.875, 0.125, 0.2313], ["Sb", 0.625, 0.875, 0.2313], ["Sb", 0.875, 0.625, 0.2313], ["In", 0.0, 0.25, 0.1851], ["In", 0.25, 0.0, 0.1851], ["In", 0.0, 0.75, 0.1851], ["In", 0.25, 0.5, 0.1851], ["In", 0.5, 0.25, 0.1851], ["In", 0.75, 0.0, 0.1851], ["In", 0.5, 0.75, 0.1851], ["In", 0.75, 0.5, 0.1851], ["Sb", 0.125, 0.125, 0.1388], ["Sb", 0.375, 0.375, 0.1388], ["Sb", 0.125, 0.625, 0.1388], ["Sb", 0.375, 0.875, 0.1388], ["Sb", 0.625, 0.125, 0.1388], ["Sb", 0.875, 0.375, 0.1388], ["Sb", 0.625, 0.625, 0.1388], ["Sb", 0.875, 0.875, 0.1388], ["In", 0.006, 0.9986, 0.0912], ["In", 0.2538, 0.2413, 0.0897], ["In", 0.0054, 0.4995, 0.0916], ["In", 0.2324, 0.7659, 0.0929], ["In", 0.4984, 0.0007, 0.089], ["In", 0.7479, 0.2495, 0.0947], ["In", 0.4888, 0.5107, 0.0963], ["In", 0.7382, 0.7625, 0.0925], ["Sb", 0.1387, 0.3771, 0.0442], ["Sb", 0.3733, 0.1143, 0.0358], ["Sb", 0.1336, 0.8922, 0.039], ["Sb", 0.3665, 0.6386, 0.0529], ["Sb", 0.6062, 0.3721, 0.0554], ["Sb", 0.8648, 0.1179, 0.0487], ["Sb", 0.6261, 0.8847, 0.0413], ["Sb", 0.8804, 0.6436, 0.0516], ["In", 0.9622, 0.2806, 0.0154], ["In", 0.3143, 0.9515, 0.9807], ["In", 0.9604, 0.7984, 0.0038], ["In", 0.2772, 0.5083, 0.0014], ["In", 0.5231, 0.2404, 0.0003], ["In", 0.7688, 0.0165, 0.9865], ["In", 0.481, 0.7516, 0.0013], ["In", 0.7511, 0.4968, 0.0234], ["N", 0.481, 0.143, 0.6744], ["O", 0.1924, 0.0096, 0.5662], ["O", 0.641, 0.125, 0.9859], ["O", 0.8561, 0.1591, 0.8575], ["O", 0.9899, 0.4112, 0.7039], ["La", 0.0354, 0.1977, 0.8287], ["O", 0.7136, 0.4878, 0.9655], ["N", 0.3987, 0.832, 0.9578], ["Hf", 0.9738, 0.0406, 0.73], ["O", 0.5857, 0.7853, 0.6764], ["O", 0.0722, 0.6533, 0.558], ["O", 0.8776, 0.2349, 0.6026], ["O", 0.0744, 0.9812, 0.6912], ["N", 0.1951, 0.4879, 0.6511], ["O", 0.8532, 0.6974, 0.7418], ["O", 0.0585, 0.0753, 0.7758], ["Hf", 0.8485, 0.4185, 0.9454], ["O", 0.0185, 0.2427, 0.5346], ["La", 0.1171, 0.9347, 0.8117], ["O", 0.9309, 0.1189, 0.677], ["O", 0.7825, 0.0129, 0.8093], ["La", 0.8011, 0.2943, 0.7692], ["Hf", 0.1978, 0.0945, 0.9053], ["O", 0.9713, 0.2962, 0.7857], ["La", 0.5741, 0.8396, 0.8172], ["La", 0.8736, 0.2951, 0.668], ["O", 0.2222, 0.2648, 0.822], ["O", 0.1396, 0.8384, 0.7503], ["O", 0.7913, 0.8751, 0.644], ["Hf", 0.9976, 0.7725, 0.7451], ["O", 0.7872, 0.4494, 0.6509], ["N", 0.674, 0.1985, 0.5157], ["La", 0.468, 0.2339, 0.5303], ["Hf", 0.9131, 0.1872, 0.9107], ["O", 0.228, 0.234, 0.9231], ["O", 0.4441, 0.8903, 0.8777], ["O", 0.6406, 0.8518, 0.9255], ["Hf", 0.059, 0.6256, 0.9275], ["O", 0.7344, 0.2853, 0.7075], ["Hf", 0.9536, 0.4719, 0.8658], ["O", 0.1211, 0.737, 0.6266], ["Hf", 0.7403, 0.0301, 0.754], ["O", 0.5659, 0.565, 0.6463], ["Hf", 0.6445, 0.0588, 0.5374], ["O", 0.8027, 0.6917, 0.9322], ["La", 0.6358, 0.4575, 0.6995], ["O", 0.4485, 0.7822, 0.7757], ["O", 0.2996, 0.8544, 0.6103], ["La", 0.4744, 0.5545, 0.8452], ["N", 0.4774, 0.3569, 0.6452], ["Hf", 0.2887, 0.5412, 0.7495], ["Hf", 0.1233, 0.5807, 0.6149], ["N", 0.879, 0.8666, 0.4945], ["O", 0.6278, 0.1313, 0.7575], ["N", 0.3025, 0.7099, 0.5134], ["La", 0.1875, 0.8484, 0.6769], ["O", 0.9981, 0.7494, 0.6896], ["N", 0.1272, 0.4425, 0.5729], ["Hf", 0.2995, 0.5588, 0.9204], ["O", 0.2018, 0.0696, 0.8487], ["O", 0.9707, 0.576, 0.6279], ["La", 0.4032, 0.2898, 0.905], ["O", 0.3921, 0.3424, 0.4843], ["O", 0.672, 0.2076, 0.6418], ["La", 0.736, 0.6427, 0.8773], ["O", 0.0444, 0.3095, 0.6396], ["Hf", 0.8228, 0.5352, 0.6054], ["N", 0.8402, 0.8752, 0.9759], ["O", 0.9831, 0.8305, 0.5633], ["O", 0.0971, 0.8607, 0.8731], ["O", 0.9795, 0.8043, 0.8056], ["La", 0.6388, 0.7171, 0.6242], ["O", 0.7312, 0.677, 0.5035], ["O", 0.7489, 0.7536, 0.8208], ["O", 0.5669, 0.318, 0.5769], ["O", 0.5489, 0.3066, 0.7284], ["O", 0.7761, 0.2934, 0.9222], ["La", 0.1148, 0.3657, 0.9351], ["N", 0.4007, 0.4977, 0.961], ["O", 0.6403, 0.5306, 0.8291], ["Hf", 0.9223, 0.9618, 0.5492], ["O", 0.6786, 0.2964, 0.8126], ["O", 0.8229, 0.6752, 0.5787], ["N", 0.9801, 0.4879, 0.9288], ["O", 0.2495, 0.0306, 0.6551], ["O", 0.2479, 0.1827, 0.5092], ["Hf", 0.5579, 0.5112, 0.9536], ["O", 0.2442, 0.7988, 0.8199], ["Hf", 0.6326, 0.6023, 0.5361], ["Hf", 0.5209, 0.2151, 0.6246], ["O", 0.2856, 0.9875, 0.7787], ["La", 0.1827, 0.8057, 0.5688], ["La", 0.4773, 0.6873, 0.7151], ["O", 0.4042, 0.4739, 0.5792], ["O", 0.9578, 0.2819, 0.9559], ["O", 0.1835, 0.6602, 0.8938], ["N", 0.0942, 0.4746, 0.8341], ["Hf", 0.6674, 0.1923, 0.9364], ["La", 0.9023, 0.5717, 0.6941], ["La", 0.9311, 0.772, 0.6266], ["La", 0.7499, 0.5905, 0.7812], ["N", 0.2851, 0.4345, 0.8879], ["N", 0.8926, 0.9155, 0.7475], ["O", 0.8574, 0.9158, 0.8641], ["O", 0.6218, 0.9789, 0.8544], ["Hf", 0.506, 0.7768, 0.9145], ["O", 0.3367, 0.8823, 0.7123], ["O", 0.6311, 0.6178, 0.7325], ["La", 0.9768, 0.9145, 0.9154], ["O", 0.2339, 0.2703, 0.6711], ["La", 0.796, 0.049, 0.6344], ["La", 0.0839, 0.1081, 0.6412], ["N", 0.2957, 0.5562, 0.5072], ["N", 0.5792, 0.6739, 0.961], ["La", 0.3396, 0.0172, 0.6015], ["N", 0.4179, 0.5069, 0.7267], ["Hf", 0.0139, 0.3235, 0.5814], ["O", 0.6846, 0.8848, 0.7635], ["Hf", 0.1317, 0.382, 0.6823], ["Hf", 0.1308, 0.1355, 0.5388], ["Hf", 0.7172, 0.7746, 0.9618], ["O", 0.4848, 0.3645, 0.8491], ["O", 0.3122, 0.5185, 0.8055], ["O", 0.7888, 0.6579, 0.6538], ["N", 0.0399, 0.0976, 0.9053], ["Hf", 0.2983, 0.1265, 0.805], ["O", 0.879, 0.4911, 0.8161], ["O", 0.8918, 0.4256, 0.5744], ["O", 0.3539, 0.1942, 0.7572], ["N", 0.1751, 0.5432, 0.9563], ["O", 0.7089, 0.042, 0.6965], ["La", 0.5199, 0.2506, 0.7932], ["O", 0.8666, 0.4027, 0.0038], ["O", 0.9789, 0.628, 0.8749], ["O", 0.8042, 0.4755, 0.8902], ["O", 0.8558, 0.1308, 0.7486], ["O", 0.3792, 0.0993, 0.9101], ["O", 0.033, 0.5541, 0.4949], ["La", 0.7449, 0.8112, 0.7062], ["Hf", 0.6224, 0.1784, 0.7006], ["Hf", 0.4853, 0.0449, 0.8749], ["O", 0.0224, 0.033, 0.5149], ["Hf", 0.84, 0.8678, 0.8066], ["N", 0.6805, 0.5029, 0.5766], ["O", 0.1946, 0.4252, 0.7347], ["Hf", 0.7612, 0.0376, 0.8672], ["O", 0.5149, 0.5427, 0.5115], ["La", 0.273, 0.3493, 0.6076], ["La", 0.2661, 0.8239, 0.8907], ["N", 0.4319, 0.1188, 0.8299], ["O", 0.3912, 0.6715, 0.8972], ["O", 0.5737, 0.5146, 0.9003], ["O", 0.3907, 0.2021, 0.5876], ["O", 0.5116, 0.0342, 0.5104], ["O", 0.9589, 0.0136, 0.6005], ["N", 0.7968, 0.0797, 0.9261], ["La", 0.7448, 0.3067, 0.5709], ["La", 0.0189, 0.4571, 0.7708], ["O", 0.1489, 0.2131, 0.5877], ["O", 0.9835, 0.3178, 0.8801], ["O", 0.2115, 0.9659, 0.9353], ["O", 0.0516, 0.6342, 0.7643], ["O", 0.289, 0.6887, 0.7372], ["O", 0.7727, 0.9964, 0.5584], ["Hf", 0.3023, 0.8262, 0.7657], ["Hf", 0.1489, 0.5452, 0.532], ["La", 0.386, 0.3328, 0.7046], ["La", 0.3468, 0.06, 0.7096], ["La", 0.0998, 0.6734, 0.8305], ["Hf", 0.5332, 0.4557, 0.6068], ["O", 0.5786, 0.1011, 0.5825], ["O", 0.5993, 0.1522, 0.8893], ["N", 0.5558, 0.3101, 0.9474], ["O", 0.5698, 0.7156, 0.8656], ["O", 0.7992, 0.4692, 0.7374], ["Hf", 0.3846, 0.6109, 0.5518], ["O", 0.2546, 0.6216, 0.5806], ["La", 0.6655, 0.3738, 0.868], ["O", 0.5295, 0.6791, 0.5667], ["Hf", 0.2327, 0.4139, 0.8353], ["La", 0.919, 0.6938, 0.5247], ["O", 0.028, 0.7571, 0.9522]]}, "definitions": "The barrier for holes is the channel's valence edge less the insulator's, and that for electrons is the insulator's conduction edge less the channel's. By our own rule, the glass's valence edge passes over one filled level for every 20 anions, which in oxides usually puts it 0.2 to 0.7 eV under the highest, and with nitrogen can put it further. Its conduction edge passes over up to as many empty levels that are spread over fewer than ten atoms.", "notes_on_the_results": {"caveats": ["The channel has next to no gap in this calculation, and any that the real one has would lower the barrier for electrons."]}, "run_times": ["r²SCAN and HSE06 on the channel's crystal in our DFT code (8 atoms): 59 s on 16 vCPUs (AMD EPYC).", "melt, quench and vibrations of the glass with PET-MAD, 6 runs (98 atoms): 749 to 2,158 s each on 4 vCPUs (AMD EPYC, Intel Xeon).", "r²SCAN relaxation of the glass in our DFT code, 6 runs (98 atoms): 384 to 1,051 s each on 16 vCPUs (AMD EPYC, Intel Xeon).", "levels of the glass in our DFT code, once with HSE06 and twice with dielectric-dependent PBE0, 6 runs (98 atoms): 467 to 2,624 s each on 16 vCPUs (AMD EPYC, Intel Xeon).", "melt and quench of the insulator on the channel with PET-MAD, 10 runs (270 atoms): 1,353 to 10,587 s each on 16 vCPUs (AMD EPYC).", "r²SCAN relaxation of the stack in our DFT code, 10 runs (270 atoms): 791 to 1,248 s each on 16 vCPUs (AMD EPYC, Intel Xeon)."]}